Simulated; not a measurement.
{"formula": "C7H2NBr3", "space_group": "P2_1/m", "property": "effective masses", "method": {"name": "r²SCAN+rVV10 without spin–orbit coupling or phonons, as the bare bands' conductivity masses, averaged over each edge's carriers at 300 K", "program": "The DFT code and BoltzTraP2 26.3.1", "known_error": "We have no test on crystals of molecules, whose masses depend strongly on the functional, and whose real carriers often hop as small polarons."}, "notes": ["A carrier's mass is the harmonic mean over directions.", "The distance to the next band is the least at one k-point, among the states within 0.1 eV of the edge.", "Coordinates of k are in the reciprocal axes of the conventional cell.", "The remaining notes are on the crystal's structure and ground state.", "In a crystal of molecules, the gap in r²SCAN+rVV10 was typically 35 to 45% narrower than by G₀W₀ in our tests."], "structure": {"cell": {"a": 4.834, "b": 10.15, "c": 8.522, "beta": 94.28}, "sites": [["C", "2e", 0.1165, 0.25, 0.3063], ["C", "2e", 0.3416, 0.25, 0.4227], ["C", "2e", 0.6771, 0.25, 0.0778], ["C", "4f", 0.0047, 0.1311, 0.2456], ["C", "4f", 0.2156, 0.6301, 0.8679], ["H", "4f", 0.2978, 0.5375, 0.9137], ["N", "2e", 0.5262, 0.25, 0.5172], ["Br", "2e", 0.3813, 0.25, 0.9202], ["Br", "4f", 0.1675, 0.5294, 0.3137]], "relaxed_in": "r²SCAN+rVV10", "starting_structure": "a measured one from the Crystallography Open Database"}, "values": {"electron_mass_mₑ": 2.7, "electron_masses_by_direction_mₑ": {"at 25° from [101]": 1.2, "at 6° from [10−1]": 4.1, "along b": 11}, "electron_density_of_states_mass_mₑ": 3.9, "effective_density_of_conduction_states_at_300_K_per_cm3": 1.9e+20, "conduction_bottom_at": "zone-boundary point k = (0.5, 0, 0)", "distance_to_the_next_conduction_band_eV": 0.0, "hole_mass_mₑ": 2.4, "hole_masses_by_direction_mₑ": {"at 8° from [10−1]": 1.5, "at 20° from the normal to the bc plane": 2.9, "along b": 4.7}, "hole_density_of_states_mass_mₑ": 2.6, "effective_density_of_valence_states_at_300_K_per_cm3": 1.1e+20, "valence_top_at": "zone-boundary point k = (0.5, 0, −0.5)", "distance_to_the_next_valence_band_eV": 0.0}, "ground_state": {"method": "r²SCAN+rVV10", "program": "dft", "energy_above_hull_meV_per_atom": 328, "magnetic_order": "none"}, "run_times": {"this_property": ["r²SCAN+rVV10 single point with band energies, 6 runs (26 atoms, 36 k-points): from 6 s (bands at 5 k-points) to 78 s (bands at 320 k-points) on 16 vCPUs (Intel Xeon), summing to 3.0 min.", "BoltzTraP2, band interpolation and Boltzmann transport (26 atoms, 6 bands, 526 irreducible k-points): 13 s on 4 vCPUs (Intel Xeon).", "Together these used 49 vCPU-minutes."]}}